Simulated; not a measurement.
{"formula": "AlAs", "crystal": "AlAs", "space_group": "F-43m", "property": "how much a point defect lowers the lattice thermal conductivity", "of": {"defect": "O between the atoms", "charge": -2, "unpaired_electrons": 0, "masses_amu": {"O": 16.0}, "1e20_per_cm3_as_percent_of_the_atoms": 0.23}, "series": ["Defects between the atoms in AlAs, at a charge of −2, as scatterers of heat", "O between the atoms in AlAs, at each charge, as a scatterer of heat", "O between the atoms in different crystals, at a charge of −2, as a scatterer of heat"], "method": {"programs": "VASP 6.6.1 for the forces, phono3py 4.13 for three-phonon scattering and the Boltzmann equation, FourPhonon 1.3 for four-phonon scattering, and our own scripts for the sum over the three lowest branches, isotope scattering (by Tamura's formula), relaxations, force constants and T-matrix", "steps": ["The defect's spin and starting structure were taken from a separate search of ours in VASP, among several structures. By that search's energies in r²SCAN, set against HSE06's band edges, this is its stable charge for Fermi levels from 1.05 to 2.09 eV above the valence-band top, in a gap of 2.09 eV.", "It was relaxed in r²SCAN in supercells of 64 and 216 sites, and from r²SCAN's structure in HSE06 and in PBEsol in 64, each at that method's own lattice constants, in a uniform background charge. Since one k-point can distort a defect in the small supercell, r²SCAN relaxed it there with 4 symmetric ones, and the force that one alone then leaves was taken out of the other two methods' relaxations. Its distances and stretching constants are given for the large supercell in r²SCAN, and for the small one in the other two.", "In each of those, force constants were calculated for the guest and its first neighbours, and for any far-moved or spin-bearing atoms and their neighbours, by moves of ±0.02 Å, with symmetry used for equivalent atoms. HSE06 and PBEsol take the change from the small supercell to the large one from r²SCAN. Further out, to about 11 Å, the change in the force constants comes from the defect's strain and the pure crystal's third-order constants.", "Each phonon's rate of scattering is the T-matrix's, which holds to all orders for one defect in an endless crystal (after Mingo and others, 2010). It's averaged over the defect's orientations, multiplied by the concentration, and added to the phonon's other rates. A rate that is given for a frequency is a weighted mean over the phonons within about 12% of it, each scaled to it as the fourth power (or within about 20% and as the square, for the pure crystal's). So near a sharp resonance it can be far from the rate at that very frequency. Mass and bonds interfere, so their separate parts don't add up to the whole. A resonance here is a frequency at which one scattering channel's phase shift rises through an odd multiple of π/2, where that channel scatters as strongly as it can. It may be sharp or very broad, and is counted only if the shift goes on by at least 0.1π before it falls back. The shifts are found with the crystal's spectrum smoothed over about 0.2% of its highest frequency, so a resonance that needs a sharper feature of that spectrum, such as a flat band's edge, isn't counted. In 200 tests on coarser grids of frequencies and wavevectors, 96% gave the same result within 3%. In the others the lowest resonance moved by up to 60%, or was found on only one grid.", "The pure crystal was relaxed in each method, at 0 K and with no thermal expansion. HSE06's was relaxed in r²SCAN with the hybrid's change in the forces and stress added, as found in a supercell of 64 atoms.", "Its harmonic force constants come from moving each atom by ±0.02 Å, in r²SCAN in a supercell of 216 atoms. HSE06's and PBEsol's are those, plus the method's own difference from r²SCAN in 64 atoms. Each supercell has one k-point, away from Γ, and a cutoff of 420 eV. The dipoles' long-range part has VASP's Born charges in PBEsol, and the electronic permittivity in r²SCAN from our DFT code. It's multiplied by 0.99 in HSE06 and 0.89 in PBEsol, as fitted to their distant force constants.", "Its third- and fourth-order constants were fitted to the forces in small, randomly shaken supercells, in r²SCAN and in PBEsol. HSE06 has no fit of its own. It takes r²SCAN's, with the third order multiplied by 1.01, the ratio of the two methods' cubic forces in one shaken supercell.", "The conductivity is the lattice's alone, with three-phonon, four-phonon and natural isotope scattering, and is a mean over directions unless one is named. Relaxation times were summed over a mesh of 29,791 wavevectors, except in the three lowest branches, which our own script summed over 6,000 distinct ones that crowd towards Γ. There the three- and four-phonon rates are interpolated, with the three-phonon ones near Γ calculated on meshes two and four times as fine. For longer waves than were calculated, both are taken to fall as the square of the frequency. What the full solution of the Boltzmann equation adds to the relaxation times' result was taken from a mesh of 9,261 wavevectors, and the tunnelling between branches was added."], "known_error": "This method missed our pass mark against measurements at 300 K. For 11 impurities that give few free carriers, r²SCAN's added thermal resistivity is typically off by a factor of 1.6, either way, where the mark was 1.5. The worst three are off by 2.5 to 3, and the conductivity itself typically by 22%. Of 21 pairs of their samples that differ clearly, 15 are in the right order. A twelfth impurity gave no result. No interstitial is in that check. It's much worse for dopants that give free carriers. For five in Si, 3C-SiC and GaN, the measured added resistivity is typically four times r²SCAN's, and can be far more, probably because the carriers' own scattering is left out. So these values aren't those of a crystal with that many free carriers. The change in the force constants is cut off beyond the nearest atoms, in every method alike. Against r²SCAN's own forces for a frozen sound wave, on ten dopants, that put the bonds' part of the scattering off by about 10% in the middle of the acoustic band, and by a typical factor of 1.5 (2.7 at worst) at the lowest frequencies tested, either way. Against published calculations of 12 defects, r²SCAN's added resistivity is within 40% for nine. For three shallow dopants it's about two to four times smaller than theirs, which we haven't explained."}, "results": {"r²SCAN": {"mean_conductivity_at_300_K_without_free_carriers_W_per_m_K": {"pure": 99.9, "1e17 per cm³": 99.5, "1e18 per cm³": 95.9, "1e19 per cm³": 74.0, "1e20 per cm³": 33.7, "1e21 per cm³": 11.7}, "defects_per_cm3_that_lower_it_by": {"a tenth": 2.8e+18, "half": 3.8e+19}, "with_1e20_defects_per_cm3": {"fall_at_300_K_percent": 66, "added_thermal_resistivity_at_300_K_m_K_per_kW": 20, "conductivity_at_300_K_with_part_of_the_scattering_W_per_m_K": {"the change of the bonds alone, as if the guest had no mass": 34.7}, "other_conductivities_W_per_m_K": {"at 200 K": {"pure": 173, "with_defects": 45.8}, "at 400 K": {"pure": 68.4, "with_defects": 27.4}, "at 600 K": {"pure": 39.9, "with_defects": 20.3}, "with boundaries that limit free paths to 20 nm, at 300 K": {"pure": 9.52, "with_defects": 5.92}, "with boundaries that limit free paths to 100 nm, at 300 K": {"pure": 27.6, "with_defects": 11.6}, "with boundaries that limit free paths to 1000 nm, at 300 K": {"pure": 68.7, "with_defects": 21.6}}, "below_which_half_of_the_heat_is_carried_by_relaxation_times_at_300_K": {"frequency_THz": {"pure": 2.5}, "free_path_nm": {"pure": 350}}, "mean_scattering_rates_of_phonons_at_300_K_per_ns": {"0.5 THz": {"by_the_defects": 0.042, "by_their_bonds_alone": 0.041, "in_the_pure_crystal": 1.0}, "1 THz": {"by_the_defects": 0.74, "by_their_bonds_alone": 0.72, "in_the_pure_crystal": 3.3}, "1.5 THz": {"by_the_defects": 4.1, "by_their_bonds_alone": 3.9, "in_the_pure_crystal": 4.8}, "2 THz": {"by_the_defects": 16, "by_their_bonds_alone": 15, "in_the_pure_crystal": 7.1}, "3 THz": {"by_the_defects": 100, "by_their_bonds_alone": 97, "in_the_pure_crystal": 18}, "4 THz": {"by_the_defects": 140, "by_their_bonds_alone": 140, "in_the_pure_crystal": 54}}}, "lowest_resonance": {"frequency_THz": 3.7}, "the_guest's_neighbours": [{"to": "4 Al", "distance_Å": 1.97, "stretching_constant_eV_per_Å2": 1.8}, {"to": "6 As", "distance_Å": 2.99, "stretching_constant_eV_per_Å2": 2.6}], "principal_stiffnesses_against_moving_that_atom_alone_eV_per_Å2": {"O": [10.4, 10.4, 10.4]}}, "HSE06": {"mean_conductivity_at_300_K_without_free_carriers_W_per_m_K": {"pure": 99.6, "1e17 per cm³": 99.2, "1e18 per cm³": 95.7, "1e19 per cm³": 74.3, "1e20 per cm³": 33.8, "1e21 per cm³": 11.5}, "defects_per_cm3_that_lower_it_by": {"a tenth": 2.9e+18, "half": 3.9e+19}, "with_1e20_defects_per_cm3": {"fall_at_300_K_percent": 66, "added_thermal_resistivity_at_300_K_m_K_per_kW": 20, "conductivity_at_300_K_with_part_of_the_scattering_W_per_m_K": {"the change of the bonds alone, as if the guest had no mass": 34.7}, "other_conductivities_W_per_m_K": {"at 200 K": {"pure": 173, "with_defects": 45.8}, "at 400 K": {"pure": 68.3, "with_defects": 27.6}, "at 600 K": {"pure": 40.2, "with_defects": 20.5}, "with boundaries that limit free paths to 20 nm, at 300 K": {"pure": 9.58, "with_defects": 5.94}, "with boundaries that limit free paths to 100 nm, at 300 K": {"pure": 27.6, "with_defects": 11.6}, "with boundaries that limit free paths to 1000 nm, at 300 K": {"pure": 68.2, "with_defects": 21.7}}, "below_which_half_of_the_heat_is_carried_by_relaxation_times_at_300_K": {"frequency_THz": {"pure": 2.5}, "free_path_nm": {"pure": 360}}, "mean_scattering_rates_of_phonons_at_300_K_per_ns": {"0.5 THz": {"by_the_defects": 0.041, "by_their_bonds_alone": 0.04, "in_the_pure_crystal": 1.1}, "1 THz": {"by_the_defects": 0.73, "by_their_bonds_alone": 0.71, "in_the_pure_crystal": 3.3}, "1.5 THz": {"by_the_defects": 4.1, "by_their_bonds_alone": 3.9, "in_the_pure_crystal": 4.5}, "2 THz": {"by_the_defects": 16, "by_their_bonds_alone": 15, "in_the_pure_crystal": 7.2}, "3 THz": {"by_the_defects": 100, "by_their_bonds_alone": 98, "in_the_pure_crystal": 19}, "4 THz": {"by_the_defects": 130, "by_their_bonds_alone": 130, "in_the_pure_crystal": 46}}}, "lowest_resonance": {"frequency_THz": 3.7}, "the_guest's_neighbours": [{"to": "4 Al"}, {"to": "6 As", "distance_Å": 2.98, "stretching_constant_eV_per_Å2": 2.6}], "principal_stiffnesses_against_moving_that_atom_alone_eV_per_Å2": {"O": [10.2, 10.2, 10.2]}}, "PBEsol": {"mean_conductivity_at_300_K_without_free_carriers_W_per_m_K": {"pure": 70.6, "1e17 per cm³": 70.5, "1e18 per cm³": 68.8, "1e19 per cm³": 57.3, "1e20 per cm³": 29.1, "1e21 per cm³": 10.3}, "defects_per_cm3_that_lower_it_by": {"a tenth": 4.4e+18, "half": 6.1e+19}, "with_1e20_defects_per_cm3": {"fall_at_300_K_percent": 59, "added_thermal_resistivity_at_300_K_m_K_per_kW": 20, "conductivity_at_300_K_with_part_of_the_scattering_W_per_m_K": {"the change of the bonds alone, as if the guest had no mass": 29.7}, "other_conductivities_W_per_m_K": {"at 200 K": {"pure": 122, "with_defects": 39.9}, "at 400 K": {"pure": 48.3, "with_defects": 23.3}, "at 600 K": {"pure": 28.2, "with_defects": 16.8}, "with boundaries that limit free paths to 20 nm, at 300 K": {"pure": 8.2, "with_defects": 5.17}, "with boundaries that limit free paths to 100 nm, at 300 K": {"pure": 21.5, "with_defects": 9.84}, "with boundaries that limit free paths to 1000 nm, at 300 K": {"pure": 47.8, "with_defects": 18.4}}, "below_which_half_of_the_heat_is_carried_by_relaxation_times_at_300_K": {"frequency_THz": {"pure": 2.1}, "free_path_nm": {"pure": 310}}, "mean_scattering_rates_of_phonons_at_300_K_per_ns": {"0.5 THz": {"by_the_defects": 0.052, "by_their_bonds_alone": 0.051, "in_the_pure_crystal": 1.4}, "1 THz": {"by_the_defects": 0.96, "by_their_bonds_alone": 0.94, "in_the_pure_crystal": 3.4}, "1.5 THz": {"by_the_defects": 5.7, "by_their_bonds_alone": 5.5, "in_the_pure_crystal": 5.1}, "2 THz": {"by_the_defects": 37, "by_their_bonds_alone": 34, "in_the_pure_crystal": 14}, "3 THz": {"by_the_defects": 120, "by_their_bonds_alone": 120, "in_the_pure_crystal": 35}, "4 THz": {"by_the_defects": 150, "by_their_bonds_alone": 150, "in_the_pure_crystal": 43}}}, "lowest_resonance": {"frequency_THz": 3.4}, "the_guest's_neighbours": [{"to": "4 Al"}, {"to": "6 As", "distance_Å": 2.99, "stretching_constant_eV_per_Å2": 2.3}], "principal_stiffnesses_against_moving_that_atom_alone_eV_per_Å2": {"O": [9.5, 9.5, 9.5]}}}, "structure": {"host": {"cell_in_Å": {"r²SCAN": {"a": 5.677}, "HSE06": {"a": 5.676}, "PBEsol": {"a": 5.682}}, "sites_in_r²SCAN": [["Al", "4a", 0.0, 0.0, 0.0], ["As", "4c", 0.25, 0.25, 0.25]], "starting_structure": "a measured one from the Crystallography Open Database"}, "the_guest's_place_in_r²SCAN_as_fractions_of_the_cell": [0.25, 0.25, 0.75], "nearby_atoms_in_r²SCAN_in_Å_from_the_guest_with_x_along_a_and_y_in_the_plane_of_a_and_b": [["O", 0.0, 0.0, 0.0], ["Al", -1.14, -1.14, 1.14], ["Al", 1.14, 1.14, 1.14], ["Al", -1.14, 1.14, -1.14], ["Al", 1.14, -1.14, -1.14], ["As", 0.0, 0.0, 2.99], ["As", -2.99, 0.0, 0.0], ["As", 0.0, 2.99, 0.0], ["As", 0.0, -2.99, 0.0], ["As", 2.99, 0.0, 0.0], ["As", 0.0, 0.0, -2.99]]}, "notes": {"on all the methods": ["These values are for this defect alone, spread at random, with no clusters or precipitates. The higher concentrations may be far more than the crystal can dissolve.", "A charged defect comes with free carriers or with other defects that balance its charge, and their own scattering is left out, as is any heat that carriers conduct. For a shallow dopant, the free carriers can scatter more than the dopant does.", "The charge's pull on the ions is included only within the supercell. In 16 tests in r²SCAN, carrying it on to 11 Å by Coulomb's law typically raised the added resistivity by about 10% (from −4 to +21%), so it's probably a little low here, unless other charges screen that pull. The rates at the lowest frequencies typically rose by half, and at most nearly threefold, while some others fell. In 56 more tests it moved the lowest resonance by over 10% in about a tenth, and at most by a factor of two.", "Spin–orbit coupling is left out.", "In r²SCAN, the added resistivity at 1e20 per cm³ changes by 1.1% without the finest mesh of wavevectors, by relaxation times.", "The pure crystal's own force constants and scattering rates were calculated once beforehand, in 100 core-hours, which the runs below leave out.", "VASP prints its BRMIX warning once in a charged cell's first, rough run, since that starts from neutral atoms' density. That one is harmless."]}, "run_times": ["r²SCAN relaxation in VASP, 2 runs (65 to 217 atoms): 650 to 1,397 s each on 32 vCPUs (AMD EPYC).", "r²SCAN relaxation in VASP (65 atoms): 111 s on 16 vCPUs (Intel Xeon).", "r²SCAN force constants in VASP (65 atoms): 843 s on 16 vCPUs (AMD EPYC).", "the change in the force constants, and the supercell's stability, 4 runs: 1 to 2 s each on 4 vCPUs (AMD EPYC, Intel Xeon).", "r²SCAN force constants in VASP, 4 runs (217 atoms): 1,160 to 2,424 s each on 32 vCPUs (AMD EPYC, Intel Xeon).", "the T-matrix, and the Boltzmann equation in phono3py, 3 runs: 316 to 503 s each on 16 vCPUs (AMD EPYC, Intel Xeon).", "the scattering's phase shifts, for any resonances, 3 runs: 56 to 76 s each on 16 vCPUs (AMD EPYC, Intel Xeon).", "HSE06 relaxation in VASP (65 atoms): 248 s on 16 vCPUs (Intel Xeon).", "HSE06 force constants in VASP (65 atoms): 1,955 s on 16 vCPUs (Intel Xeon).", "PBEsol relaxation in VASP (65 atoms): 130 s on 16 vCPUs (AMD EPYC).", "PBEsol force constants in VASP (65 atoms): 303 s on 16 vCPUs (Intel Xeon)."]}